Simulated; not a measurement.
{"formula": "Cs3Sr(BO3)2", "space_group": "P-3m1", "property": "orbital make-up of the electronic states", "method": {"name": "r²SCAN, with Löwdin's projections of the states", "program": "our DFT code", "known_error": "In our tests on 61 crystals, our DFT code and VASP agreed within 0.05 eV on a centre and 1 point on a share nine times in ten, but another choice of orbitals often changes a share by 10 to 60% of itself, and typically moves a centre by 0.1 eV, or by 0.3 for an early metal's d and 0.7 for a metal's p."}, "notes": ["Our DFT code projects the states on free atoms' orbitals, made orthogonal by Löwdin's method, and our own script averages over energy, so counts and shares are approximate.", "A shell's centre is the mean energy of the middle 80% of its filled states, over all its element's atoms, and its marks are the means around their 10% and 90% points. Its count includes its share of the bonds, so a formally empty shell has one too.", "What a shell has below the lowest energy that is counted, as in the 2s bands of N, O and F, is left out, so its count can be short.", "Energies are from the Fermi level, and states are counted down to −12 eV, or −17 for Cs 5p. A shell may have gaps between its marks, so its centre is a mean and needn't be a level. Weight in a distant band can pull a mark far out, and the centre too.", "Densities of states are of both spins, and are converged to about 5%, except beside narrow peaks and in dips. Those at the Fermi level are averaged over about 0.1 eV, so beside a steep edge they take in its tail.", "The empty d shell of Cs isn't projected on, though those of Ca, Sr and Ba are. So the other atoms' figures take in part of that weight, and can read up to about a fifth higher than they would beside one of those three.", "The rest of the states lies in shells that aren't named, such as most elements' outer s, or in no orbital, as between the atoms. Most metals' empty p shells aren't projected on, so their neighbours' counts and shares take in part of that weight.", "The empty d shell of Sr is projected on for the shares, and not for the counts.", "The d shell of Sr is wide enough to take in part of the neighbours' states, so its weight at the Fermi level can be too high.", "These states are calculated without spin–orbit coupling, which would split Cs 5p.", "The remaining notes are on the crystal's structure and ground state.", "r²SCAN can give a metal moments that are too large, or that the real one lacks, and can choose the wrong order."], "caution": "The crystal's structure or ground state is in some doubt; see the notes after the results.", "structure": {"cell": {"a": 6.01, "c": 7.444}, "sites": [["Cs", "1a", 0, 0, 0], ["Cs", "2d", "1/3", "2/3", 0.2594], ["Sr", "1b", 0, 0, 0.5], ["B", "2d", "1/3", "2/3", 0.6955], ["O", "6i", 0.2009, 0.7991, 0.694]], "relaxed_in": "r²SCAN", "starting_structure": "a calculated one from the Alexandria database"}, "values": {"filled_shells": {"Cs 5p": {"electrons_per_atom": 5.9, "centre_eV": -7.58, "lower_mark_eV": -8.2, "upper_mark_eV": -6.6}, "B 2p": {"electrons_per_atom": 1.1, "centre_eV": -3.9, "lower_mark_eV": -5.5, "upper_mark_eV": -3.5}, "O 2p": {"electrons_per_atom": 5.1, "centre_eV": -2.42, "lower_mark_eV": -5.1, "upper_mark_eV": -0.8}}, "states_at_the_fermi_level_per_eV_per_atom": 0.5, "mean_states_per_eV_per_atom_in_ranges_from_the_fermi_level": {"−1.5 to 0 eV": 0.81, "−0.3 to 0 eV": 0.28, "0 to 0.3 eV": 0.28, "0 to 1.5 eV": 0.055}, "shares_at_the_fermi_level_percent": {"O 2p": 95, "Sr 4d": 2, "the rest": 3}, "states_at_the_fermi_level_per_eV_per_atom_of_its_element": {"Sr 4d": 0.11, "B 2p": 0.001, "O 2p": 0.94}}, "ground_state": {"method": "r²SCAN", "program": "our DFT code", "energy_above_hull_meV_per_atom": 42, "magnetic_order": "ferromagnetic", "kind_of_order_is_decided_in_this_method": false}, "notes_on_the_results": {"notes": ["Within 1.5 eV of the Fermi level the density of states, per eV and atom and averaged over about 0.1 eV, is highest (2.06) at −1.40 eV. It stays above half of that from −1.58 to −1.12 eV, which reaches beyond those 1.5 eV. Within 1.5 eV of the Fermi level it is lowest (0.000) at the upper end of that range.", "The remaining notes are on the crystal's structure and ground state.", "The magnetic order is undecided, since a rougher run with opposed spins, which are slight within the atomic spheres, ended near or below parallel spins and wasn't followed up.", "The ground state's Fermi level lies about 0.1 eV above a gap of about 0.4 eV, with 1 electron between them for every 12 atoms, and about 0.2 eV below a gap of about 3.3 eV, with 1 hole between them for every 12 atoms. The crystal's carriers and moments are those of holes in its anions' p bands. A functional without exact exchange spreads such holes too far, and so can a hybrid on the same symmetric structure. A real crystal would probably trap them, on single anions or in bonds between two, and not be a magnetic metal."]}, "run_times": {"this_property": ["Our DFT code, r²SCAN single point with density of states, 2 runs (12 atoms, 245 k-points, 1,521-point k-mesh for the density of states, spin-polarised): 43 to 56 s each on 16 vCPUs (Intel Xeon).", "Of these, the runs added for the analysis of the shells (methods run: r²SCAN) used 15 vCPU-minutes.", "Of these, the runs added for the analysis of the Fermi level (methods run: r²SCAN) used 11 vCPU-minutes.", "A calculation may also rest on runs that weren't added for it."]}}